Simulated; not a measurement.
{"formula": "BaO2", "space_group": "I4/mmm", "property": "relaxed structure and ground state", "method": {"name": "PBE0", "program": "dft", "in_general": "The crystal is relaxed with density functional theory in a plane-wave PAW code, using PBE0, a hybrid functional with a quarter of exact exchange, with spin. DFT starts from a learned potential's guess (PET-MAD or PET-OMat) where that lies near the starting structure, and from the starting structure too where the guess goes far. A few collinear magnetic orders are tried wherever a moment survives, and the relaxation keeps the starting symmetry unless such an order lowers it. All this is at 0 K, for perfectly ordered crystals, without zero-point energy, spin–orbit coupling, a Hubbard U or long-range dispersion forces. Here r²SCAN relaxes each crystal first and searches its magnetic orders. PBE0 then relaxes it again on a coarser k-mesh, and its energy is corrected to the usual mesh by the change that r²SCAN shows between the two. In HSE06, where we tested it, that leaves an error of about 2 meV per atom in an insulator, and up to 20 in a metal. Where both functionals give a crystal no moments and a gap of over 0.15 eV, and r²SCAN shows that the coarser mesh displaces its structure, that is corrected in the same way."}, "values": {"volume_Å3_per_atom": 16.52, "density_g_per_cm3": 5.67, "formation_energy_eV_per_atom": -1.938, "band_gap_eV": 4.48, "least_direct_gap_eV": 4.48, "magnetic_order": "none"}, "structure": {"cell": {"a": 3.803, "c": 6.855}, "sites": [["Ba", "2a", 0, 0, 0], ["O", "4e", 0, 0, 0.3936]], "relaxed_in": "PBE0", "starting_structure": "a measured one from the Crystallography Open Database", "before_relaxation": {"space_group": "I4/mmm", "cell": {"a": 3.811, "c": 6.822}, "sites": [["Ba", "2a", 0, 0, 0], ["O", "4e", 0, 0, 0.391]]}}, "measured": ["Measured at an unlisted temperature: a = 3.811 Å and c = 6.822 Å (Wong-Ng and Roth, Physica C Superconductivity, 1994; COD 9013413). The relaxed volume is 0.1% larger. In the measured cell, the relaxed fractional coordinates put every atom within 0.02 Å of its measured place."], "notes_on_the_results": {"notes": ["Relaxed BaO₂: space group I4/mmm, 3 atoms in the primitive cell, 16.52 Å³ per atom, 5.67 g/cm³", "Neighbours: Ba has 10 O (2 at 2.70 and 8 at 2.79 Å). O has 1 O at 1.46 Å and 5 Ba (1 at 2.70 and 4 at 2.79 Å). The shortest Ba–Ba distance is 3.80 Å.", "Formation energy: −1.938 eV per atom, from bcc Ba (space group Im-3m) and O₂ molecules.", "Magnetism: no moments.", "r²SCAN had relaxed the crystal to 16.59 Å³ per atom.", "Band gap (PBE0): 4.48 eV, direct, at the zone-boundary point k = (0, 0, 1). On this structure r²SCAN's gap is 2.60 eV, and direct. Here k is in the reciprocal axes of the conventional cell."]}, "run_times": {"this_calculation": ["The learned potential PET-MAD, first guess at the structure, which DFT may not use (3 atoms): 10 s on 4 vCPUs (AMD EPYC).", "r²SCAN single point, 4 runs (3 atoms): from 2 s (5×5×5 k-mesh) to 6 s (200 k-points, spin-polarised) on 4 vCPUs (Intel Xeon), summing to 16 s.", "r²SCAN relaxation (3 atoms, 200 k-points, 7 steps): 12 s on 4 vCPUs (Intel Xeon).", "PBE0 relaxation (3 atoms, 5×5×5 k-mesh, 5 steps): 27 s on 16 vCPUs (AMD EPYC).", "r²SCAN single point with band energies, 2 runs (3 atoms, 200 k-points): 2 s (bands at 3 k-points) and 3 s (bands at 105 k-points) on 4 vCPUs (Intel Xeon).", "PBE0 single point (3 atoms, 6×6×6 k-mesh): 9 s on 16 vCPUs (Intel Xeon).", "Together these used 12 vCPU-minutes."]}}